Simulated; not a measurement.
{"formula": "LiCuZrTe3", "space_group": "C2/m", "property": "orbital make-up of the electronic states", "method": {"name": "r²SCAN+rVV10, with Löwdin's projections of the states", "program": "our DFT code", "known_error": "In our tests on 61 crystals, our DFT code and VASP agreed within 0.05 eV on a centre and 1 point on a share nine times in ten, but another choice of orbitals often changes a share by 10 to 60% of itself, and typically moves a centre by 0.1 eV, or by 0.3 for an early metal's d and 0.7 for a metal's p."}, "notes": ["Our DFT code projects the states on free atoms' orbitals, made orthogonal by Löwdin's method, and our own script averages over energy, so counts and shares are approximate.", "A shell's centre is the mean energy of the middle 80% of its filled states, over all its element's atoms, and its marks are the means around their 10% and 90% points. Its count includes its share of the bonds, so a formally empty shell has one too.", "Energies are from the valence-band top, and states are counted down to −12 eV, or −17 for Zr 4d, Te 5s and Te 5p. A shell may have gaps between its marks, so its centre is a mean and needn't be a level. Weight in a distant band can pull a mark far out, and the centre too.", "The shares of the highest filled and the lowest empty state are means over any states that are degenerate with them. Those within 0.3 eV can differ, since a flatter band nearby can outweigh that state.", "The rest of the states lies in shells that aren't named, such as most elements' outer s, or in no orbital, as between the atoms. Most metals' empty p shells aren't projected on, so their neighbours' counts and shares take in part of that weight.", "These states are calculated without spin–orbit coupling, which would split Te 5p, and could mix or swap the make-up of the band edges.", "The remaining notes are on the crystal's structure and ground state.", "The ground state's two gaps alone don't show whether spin–orbit coupling has inverted the bands.", "r²SCAN+rVV10 puts Cu's and Ag's filled d levels too high, so such a compound's gap is typically 0.6 to 1.1 eV too narrow, and can close.", "With spin–orbit coupling a gap in r²SCAN+rVV10 is usually too narrow, unless the bands are inverted, so it needn't be nearer the real one than the gap without."], "structure": {"cell": {"a": 20.565, "b": 4.082, "c": 7.452, "beta": 91}, "sites": [["Li", "4i", 0.1936, 0, 0.459], ["Cu", "4i", 0.4591, 0, 0.8614], ["Zr", "4i", 0.1467, 0, 0.0435], ["Te", "4i", 0.0683, 0, 0.3383], ["Te", "4i", 0.2626, 0, 0.7825], ["Te", "4i", 0.4111, 0, 0.179]], "relaxed_in": "r²SCAN+rVV10", "starting_structure": "a calculated one, made by putting other elements into a structure from the Materials Project or the Crystallography Open Database and relaxing it with the learned potential PET-OMat"}, "values": {"filled_shells": {"Cu 3d": {"electrons_per_atom": 9.8, "centre_eV": -2.79, "lower_mark_eV": -3.8, "upper_mark_eV": -1.5}, "Zr 4d": {"electrons_per_atom": 2.9, "centre_eV": -2.77, "lower_mark_eV": null, "upper_mark_eV": -0.9}, "Te 5s": {"electrons_per_atom": 1.8, "centre_eV": -11.29, "lower_mark_eV": -11.9, "upper_mark_eV": -8.6}, "Te 5p": {"electrons_per_atom": 4.6, "centre_eV": -2.86, "lower_mark_eV": -4.7, "upper_mark_eV": -1.0}}, "shares_within_0.3_eV_of_the_valence_band_top_percent": {"Te 5p": 64, "Zr 4d": 20, "Cu 3d": 13, "the rest": 3}, "shares_within_0.3_eV_of_the_conduction_band_bottom_percent": {"Zr 4d": 74, "Te 5p": 16, "Cu 3d": 2, "Te 5s": 1, "the rest": 7}, "shares_of_the_highest_filled_state_percent": {"Te 5p": 72, "Zr 4d": 17, "Cu 3d": 9, "the rest": 2}, "shares_of_the_lowest_empty_state_percent": {"Zr 4d": 77, "Te 5p": 12, "Cu 3d": 2, "Te 5s": 1, "the rest": 7}}, "ground_state": {"method": "r²SCAN+rVV10", "program": "our DFT code", "energy_above_hull_meV_per_atom": 31, "magnetic_order": "none"}, "notes_on_the_results": {"notes": ["Part of Zr 4d lies far down, among the s bands, which pull its lower mark down to −7.3 eV, so that isn't given as a value."]}, "run_times": {"this_property": ["Our DFT code, r²SCAN+rVV10 single point with density of states (12 atoms, 196 k-points, 1,568-point k-mesh for the density of states): 1.7 min on 16 vCPUs (Intel Xeon)."]}}